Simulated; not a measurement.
{"formula": "La2InSi2", "space_group": "Pbam", "property": "electric field gradients and quadrupole couplings", "method": {"name": "r²SCAN", "program": "dft", "known_error": "In our tests on 74 crystals, 83 quadrupole couplings of various elements lay typically 10% from the measured ones, and within 25% four times in five, though small ones can be far off."}, "notes": ["The gradients are for atoms at rest. Vzz is the tensor's principal value of largest size. A coupling is the size of eQVzz/h, for the isotope's tabulated quadrupole moment Q (Stone, IAEA, INDC(NDS)-0833, 2021). A site's number counts its element's sites in the structure's order.", "Spin–orbit coupling is left out, which can move the gradients at and beside In. In our tests it moved some heavy elements' by next to nothing, and Bi's in Bi₂Se₃ by over half."], "caution": "Some of these results are doubtful; see the notes after them.", "values": {"sites": {"La1": {"Vzz_1e21_V_per_m2": 9.1, "asymmetry": 0.55, "isotope": "139La", "quadrupole_coupling_size_MHz": 45.3, "highest_NQR_line_MHz": 9.41}, "La2": {"Vzz_1e21_V_per_m2": 3.95, "asymmetry": 0.43, "isotope": "139La", "quadrupole_coupling_size_MHz": 19.7, "highest_NQR_line_MHz": 4.13}, "In": {"Vzz_1e21_V_per_m2": -9.69, "asymmetry": 0.65, "Vzz_axis": "along c", "isotope": "115In", "quadrupole_coupling_size_MHz": 181, "highest_NQR_line_MHz": 29.1}, "Si1": {"Vzz_1e21_V_per_m2": -2.87, "asymmetry": 0.2}, "Si2": {"Vzz_1e21_V_per_m2": -3.99, "asymmetry": 0.11}}}, "structure": {"cell": {"a": 7.708, "b": 14.991, "c": 4.438}, "sites": [["La", "4g", 0.1136, 0.2172, 0], ["La", "4g", 0.2497, 0.9651, 0], ["In", "4h", 0.0651, 0.6249, 0.5], ["Si", "4h", 0.0503, 0.0752, 0.5], ["Si", "4h", 0.1746, 0.8158, 0.5]], "relaxed_in": "r²SCAN", "starting_structure": "a calculated one from the Materials Project"}, "ground_state": {"method": "r²SCAN", "program": "dft", "energy_above_hull_meV_per_atom": 0, "magnetic_order": "none"}, "notes_on_the_results": {"notes": ["By Löwdin's projections, In's p orbital along the axis of Vzz holds 0.81 electrons, and the two across it 0.61 each on average. These counts move charge from anions to cations, so they compare only between sites with like neighbours, and to about 0.03 electron. In our tests an imbalance of under 0.2 electron followed the gradient poorly.", "At La1, La2, Si1 and Si2, a coarser mesh of k-points may change the gradient by up to a quarter, or by 0.04 × 10²¹ V/m² where it is small.", "The remaining notes are on the crystal's structure and ground state.", "Learned potentials relaxed some other structures of this formula and put them higher, and DFT didn't calculate them, so one may still be lower."]}, "run_times": {"this_property": ["r²SCAN single point with electric field gradients, 2 runs (20 atoms): 14 s (180 k-points) and 25 s (360 k-points) on 16 vCPUs (AMD EPYC).", "r²SCAN single point (20 atoms, 180 k-points): 23 s on 16 vCPUs (AMD EPYC).", "Together these used 17 vCPU-minutes."]}}